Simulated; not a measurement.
{"formula": "ScTiNb", "space_group": "P4/nmm", "property": "magnetic ordering temperature, exchange couplings and magnons", "method": {"name": "r²SCAN linear response, with a classical Monte Carlo", "program": "The DFT code and UppASD 6.0.2"}, "notes": ["The spins are turned slightly, with all the electrons free to relax, and the energy is mapped on E = −Σ J e·e over pairs of unit vectors, so a positive J favours parallel spins.", "The Curie–Weiss temperature is much rougher than an ordering temperature, and can have the wrong sign where couplings compete.", "A coupling's neighbours are the number of such pairs that an atom of its first site has, on average.", "The remaining notes are on the crystal's structure and ground state.", "r²SCAN can give a metal moments that are too large, or that the real one lacks, and can choose the wrong order."], "caution": "Some of these results are doubtful; see the notes after them.", "values": {"neel_temperature_K": null, "mean_field_temperature_K": null, "curie_weiss_temperature_K": 17, "model_keeps_the_order": null, "magnon_bandwidth_meV": null, "mean_spins_with_what_they_induce_μB": {"Ti": 1.57}, "chief_couplings": [{"pair": "Ti–Ti", "distance_Å": 3.35, "neighbours": 4, "spins": "opposed", "J_meV": -14.8}, {"pair": "Ti–Ti", "distance_Å": 4.74, "neighbours": 2, "spins": "parallel", "J_meV": 22.3}, {"pair": "Ti–Ti", "distance_Å": 4.74, "neighbours": 2, "spins": "parallel", "J_meV": 15.8}, {"pair": "Ti–Ti", "distance_Å": 5.2, "neighbours": 2, "spins": "opposed", "J_meV": 1.5}, {"pair": "Ti–Ti", "distance_Å": 5.2, "neighbours": 2, "spins": "parallel", "J_meV": 0.9}, {"pair": "Ti–Ti", "distance_Å": 6.67, "neighbours": 4, "spins": "half opposed", "J_meV": -5.2}, {"pair": "Ti–Ti", "distance_Å": 7.03, "neighbours": 4, "spins": "opposed", "J_meV": -1.3}, {"pair": "Ti–Ti", "distance_Å": 7.03, "neighbours": 4, "spins": "parallel", "J_meV": 0.3}, {"pair": "Ti–Ti", "distance_Å": 7.49, "neighbours": 4, "spins": "opposed", "J_meV": 2.3}, {"pair": "Ti–Ti", "distance_Å": 7.49, "neighbours": 4, "spins": "opposed", "J_meV": 1.3}, {"pair": "Ti–Ti", "distance_Å": 9.47, "neighbours": 2, "spins": "parallel", "J_meV": 1.9}, {"pair": "Ti–Ti", "distance_Å": 9.47, "neighbours": 2, "spins": "parallel", "J_meV": 0.3}]}, "structure": {"origin_choice": 2, "cell": {"a": 3.35, "c": 10.865}, "sites": [["Sc", "2c", 0.25, 0.25, 0.1123], ["Ti", "2c", 0.25, 0.25, 0.713], ["Nb", "2c", 0.25, 0.25, 0.4274]], "relaxed_in": "r²SCAN", "starting_structure": "a calculated one from the Alexandria database"}, "ground_state": {"method": "r²SCAN", "program": "dft", "energy_above_hull_meV_per_atom": 62, "magnetic_order": "antiferromagnetic"}, "notes_on_the_results": {"notes": ["The state that began with all its spins parallel has moments of quite other sizes, and lies 28 meV per spin above this order in r²SCAN, which is far less than in the model. So its spins don't follow the model, and none of these values can be relied on.", "In this calculation it is a metal. The moment on Nb (0.15 μB) counts as induced, and not as a spin. Induced moments are by Hirshfeld's partitioning.", "All of one atom's couplings add up to: Ti +134 meV. In such a sum each counts as positive where it favours this order. The model fades them out between 12 and 24 Å, and each sum is of the faded ones, though the chief couplings are given whole. Pairs that the crystal's symmetry relates have different couplings in this order, which no Heisenberg model on a rigid lattice would give. One cause may be that the order strains the cell, so that the pairs' lengths differ from those listed by up to 0.02 Å. The couplings are therefore averaged, and then add up to: Ti +128 meV. In the model, parallel spins lie 62 meV per spin above this order, with the structure held.", "Cooled in UppASD, the model ends in a collinear state that may be only another domain of the calculated order, 0.10 meV per spin below this order. That gain is 0.2% of the cooled state's energy. In that state the Ti–Ti pairs at 6.67 Å that are opposed in this order have a mean cosine of +0.99, and the Ti–Ti pairs at 6.67 Å that are parallel in this order have a mean cosine of −0.99. That is for the averaged couplings. With those that were calculated, a small turn lowers this order's energy.", "In a classical Monte Carlo (UppASD) the cooled state orders at 271 K, against 497 K in mean field. Since that state may not be the calculated order, neither of its temperatures is given as a value. In one direction its order has next to no stiffness, since its layers or chains are hardly coupled or since couplings cancel, and a lone layer or chain of such spins never quite orders. So the Monte Carlo's figure is only an estimate: the temperature at which the order spreads across the finite sample that was simulated, or across one of its layers. Whether and where the real crystal orders would depend on its anisotropy and on quantum fluctuations, which are left out.", "The response is on a k-mesh of 432 points, with a smearing of 0.1 eV.", "A metal's distant couplings converge slowly. In our test on 142 metals of up to 16 atoms, by the force theorem, a k-mesh 1.5 times as fine, with the couplings faded out by 36 Å, changed the mean-field temperature by a median 1%. It changed those stiffnesses and magnon speeds that we would give as values by a median 3%, and one in ten by over 14%, and it reversed the order's stability against small turns in 9 of the metals.", "The remaining notes are on the crystal's structure and ground state.", "In its magnetic order, a distortion strains the crystal by up to 0.4%, which is averaged out in the structure that is given."]}, "run_times": {"this_property": ["r²SCAN single point (12 atoms, 64 k-points, spin-polarised, light settings): 22 s on 4 vCPUs (AMD EPYC).", "r²SCAN single point with exchange couplings (12 atoms, 432 k-points, spin-polarised): 31 min on 16 vCPUs (Intel Xeon).", "UppASD, classical Heisenberg Monte Carlo temperature scan with the model's ground state (4 spins and 1,912 couplings per cell, supercells of some thousands of spins): 28 min on 2 vCPUs (AMD EPYC).", "Together these used 9.2 vCPU-hours."]}}